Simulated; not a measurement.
{"title": "A matched pair for the selective deposition of HfO₂: Hf(NEtMe)₄, with Si(nPr)(OMe)₃ as the inhibitor, on Ru(0001) and on HfO₂", "precursor": "Hf(NEtMe)₄ [tetrakis(ethylmethylamido)hafnium]", "inhibitor": "Si(nPr)(OMe)₃ [trimethoxy(propyl)silane]", "co-reactant": "H₂O [water]", "series": ["Selective deposition: each precursor, after Si(nPr)(OMe)₃ [trimethoxy(propyl)silane], on two surfaces. The first is bare Ru(0001), and the second is amorphous HfO₂ with 6.7 OH per nm²", "Selective deposition: Hf(NEtMe)₄ [tetrakis(ethylmethylamido)hafnium], after each inhibitor, on two surfaces. The first is bare Ru(0001), and the second is amorphous HfO₂ with 6.7 OH per nm²"], "method": "Plane-wave PAW DFT, on periodic slabs. Learned potentials quenched any glass and proposed the poses and paths, and r²SCAN+rVV10 refined the lowest, so it gives the structures, bond lengths and charges. The other functionals' energies are single points on those structures, with hybrids only where the slab has a gap. A lower pose or path may exist, and only a few sorts of first reaction were searched. On a layer those were up to three sorts at what is left of the surface, and one attack on the inhibitor.", "known_errors": "Such calculations failed our test of whether they predict a measured selectivity. A kinetic rule, which we fixed beforehand, turned their energies into a call of growth on one surface, on the other, or with no selectivity. It was right for 22 of 50 published cases (44%), where always saying “no selectivity” is right for 25. Of the 25 selective cases it got 6 and had 3 backwards, and it called 9 of the other 25 selective. Where all the functionals agreed it was right for 19 of 38. On 24 further cases it got 11, as does that same guess. This tests the slabs, the energies and that rule together, and says nothing of any one energy's accuracy. The simpler comparisons of rates that are given here weren't tested themselves, and neither they nor the methods' agreement should be read as a forecast of whether or where a film grows. Each surface is one small, ideal patch, which is taken to stay as it is. A rate is that of the most reactive site that was found, however scarce, so a face with few such sites can seem as reactive as one with many. Steps, grain boundaries, dirt, later reactions, the precursor's decomposition in the gas and the growth of nuclei are left out, so a ratio of first steps' rates isn't a film's selectivity. This method's transition states missed our check against measurements: r²SCAN+rVV10 put 18 of 19, mostly of small molecules on silicon and metals, lower against the gas than experiments do, and was off by 0.38 eV on average (76% of their mean size, or 3.7 decades in a rate at 250 °C), and rev-vdW-DF2 by 0.30 eV (59%). A second check judged r²SCAN+rVV10's mean errors by pass marks that we fixed beforehand. Its measurements are mostly of small molecules, and its desorptions mostly of weakly bound ones, near 200 K. The 55 free-energy barriers to desorption from metals were 22% off, mostly too high, which passes, but is no better than guessing one value for all (rev-vdW-DF2 was 30% off, mostly too low, and misses). Without Au and Ag r²SCAN+rVV10's error is 32%, which would miss. The 31 on bare oxides and graphite were 18% off, which passes (rev-vdW-DF2 was 29% off, and misses). The 20 prefactors of desorption were 1.5 decades off, mostly too high, which only just passes, but is no better than guessing one value for all. The 16 free-energy barriers to a first reaction on metals were 26% off, mostly too low, which misses (rev-vdW-DF2 was 26% off, mostly too low, and misses). The 14 free-energy barriers to a layer's decomposition on metals were 51% off, mostly too high, which misses, and is no better than guessing one value for all (rev-vdW-DF2 was 50% off, and misses). The worst was four times too high, in a perfect layer that left its fragments no free site, and 3 more layers gave no value. The 10 chances that a precursor reacts at a collision were 4.2 decades off, too high in 8, which misses, and is no better than guessing one value for all (rev-vdW-DF2 was 4.0 decades off, too high in 8, and misses). About half of those references are our estimates from the dose that saturates a face, whereas the calculation is for its best site. The 12 chances that H₂ or CH₄ reacts at a collision with a metal were 1.6 decades off, too high in 12, which passes (rev-vdW-DF2 was 1.0 decades off, too high in 10, and passes). The 43 full layers' densities were 27% off, which misses. On metals the outcome was right for 42 of 43 molecules that react on heating, and 18 of 27 that leave whole, which misses. Another 5 of its slowest cases hadn't ended. No rate was checked for a precursor of Mo, Ru or Hf, on a native oxide, or for any precursor on a layer.", "definitions": "Energies are electronic ones, in eV, with no zero-point term. A binding energy, a top and a reaction energy count from the surface and the molecule apart, and are negative where they lie lower. A reaction's top is its highest saddle, or what stands in for one, and its products may lie higher still. Its barrier is that top above the whole molecule's bound state, as it's given. No barrier was searched between that state and the gas or a path's start, so the desorption barrier is taken as the binding's size. A reaction's values are those of the site where its path was followed, and its product may lie lower at another. A table of the fastest reaction's rates takes each method's own fastest at each temperature. But on a layer each reaction's way in from the gas was followed too, and gives the top where it's the harder step. A layer's loss counts from the intact layer, with any co-reactant apart. It's that of one of the better-held molecules, so a weaker one may go sooner, and the last ones later. A method that has no value for it is given r²SCAN+rVV10's in the fates. Those and the uptakes are a freshly dosed layer's, before any co-reactant. A star marks what is bound to the surface, and ·H a molecule or ligand that has taken up a hydrogen.", "rates": {"about": "Rates are by transition-state theory, from each named method's energies on r²SCAN+rVV10's structures, with a value for each temperature. The spread is the range of the methods' logarithms. rev-vdW-DF2 and optB88-vdW are close kin, so their agreement shows little. Gases are ideal, with their translation, rigid rotation, symmetry number and spin. Calculated vibrations are r²SCAN+rVV10's harmonic ones, of the whole molecule and of the surface's light atoms that it engages. A small imaginary one counts as real, and any under 50 cm⁻¹ is raised to that. Estimated vibrations come from a rule of ours, which turns a gas's rigid motions into soft vibrations and is fitted to calculated ones, so their prefactors are only typical ones. On 919 calculated states, most of them outside that fit, it misses the free energy's thermal part by 12% on average (about 13-fold in a rate at 280 °C), and by far more with bulky ligands, so it's shifted to match a like calculated state where there is one. For a bulky precursor that is bonded or reacting on an insulator's layer, that shift instead comes from fits of ours to how tightly its structure is held, made on about 4,000 calculated states. With each face left out in turn, they miss those states' thermal part by 5% on average (about threefold in a rate at 250 °C). They're less sure in the most crowded states, and at a top that is no saddle. On a conductor's layer the same fits are used, and are less sure, since they were made on insulators. They're corrected there by half of their mean miss on the clean face, for that precursor or else for others. Every site is taken to cover 0.2 nm², to match the calculated one, to ignore its neighbours and to trap each molecule that strikes it while it's empty. Desorption follows from that by detailed balance. “At once” marks a constant over kT/h, about 10¹³ s⁻¹, where this theory fails and no spread is given. A reaction's rate is how fast an unreacted site is converted for good, if that were its only reaction. A product can fall back until its by-product leaves, or until a further step uses it up, which is assumed to take a second. Only the time that a site spends unreacted is counted, so a rate can exceed that step's. A layer's group that leaves as a molecule counts as lost only once it's in the gas. An H atom that splits off an arriving molecule on a metal is assumed not to return. The rate includes the wait for a molecule, so it can't exceed the collisions, and methods that all reach that limit may still differ on the barrier. Tunnelling, other conformers and a weakly bound molecule's free gliding are left out, so the spread isn't the whole error. These are single steps on an ideal face, and not rates of growth.", "celsius": [150, 250, 350], "pressures_Pa": {"precursor": 10, "inhibitor": 100, "co-reactant": 100}}, "surfaces": {"Ru(0001)": {"is": "bare Ru(0001)", "work_function_eV": {"r²SCAN+rVV10": 5.15}}, "HfO₂": {"is": "amorphous HfO₂ with 6.7 OH per nm²", "note": "This is one patch of 1.2 nm² of one glass, whose sites differ from each other and from other patches'.", "slab's_band_edges_from_the_vacuum_eV": {"r²SCAN+rVV10": {"highest_filled": -5.69, "lowest_empty": -1.4}, "HSE06-D3(BJ)": {"highest_filled": -6.39, "lowest_empty": -1.07}}}}, "precursor_on_the_clean_surfaces": {"Ru(0001)": {"cell": "1.01 nm², 64 atoms before the gas, 3×3 k-points and 510 eV", "doubts": ["Some of these results are doubtful; see the notes after them."], "whole_molecule": {"held_by": "3 bonds between its Hf and the face's Ru and 3 bonds between its N and the face's Ru", "shortest_distances_Å": {"its Hf to the face's Ru": 2.86, "its N to the face's Ru": 2.24}, "its_most_stretched_bond": "Hf–N, by 5%", "bader_charge_of_the_bound_molecule_e": 0.02, "binding_energy_eV": {"r²SCAN+rVV10": -3.86, "rev-vdW-DF2": -3.09, "optB88-vdW": -3.1, "spread": "0.77 eV (20%)"}, "vibrations": "calculated", "desorption": {"log10_rate_constant_per_second": {"r²SCAN+rVV10": [-22.4, -13.5, -7.6], "rev-vdW-DF2": [-13.2, -6.1, -1.3], "optB88-vdW": [-13.3, -6.2, -1.4], "spread": [9.2, 7.4, 6.3]}}}, "fastest_reaction_by_r²SCAN+rVV10_at_250_C": {"equation": "Hf(NEtMe)₄ → C₁₂H₃₁HfN₄* + H*, by C–H scission", "doubts": ["Some of these results are doubtful; see the notes after them."], "sort": "scission of one of its C–H bonds", "lengths_at_its_top_Å": {"C–H, parting": 1.52}, "bader_charge_of_the_gas's_atoms_at_its_end_e": -0.46, "barrier_eV": {"r²SCAN+rVV10": 0.4, "rev-vdW-DF2": 0.39, "optB88-vdW": 0.47, "spread": "0.08 eV (20%)"}, "top_eV": {"r²SCAN+rVV10": -3.46, "rev-vdW-DF2": -2.7, "optB88-vdW": -2.62, "spread": "0.84 eV (24%)"}, "vibrations": "calculated", "log10_prefactor_per_second_at_250_C": 13.1, "notes_on_the_results": {"doubts": ["On its path the molecule comes near its periodic image, so the values include that contact."]}}, "log10_rate_of_the_fastest_reaction_per_site_per_second": {"r²SCAN+rVV10": [4.1, 4.1, 4.0], "rev-vdW-DF2": [4.1, 4.1, 4.0], "optB88-vdW": [4.1, 4.1, 4.0], "spread": [0.0, 0.0, 0.0]}, "other_reactions": [{"equation": "Hf(NEtMe)₄ → Hf(NEtMe)₃* + NEtMe*", "doubts": ["Some of these results are doubtful; see the notes after them."], "notes_on_the_results": {"doubts": ["At 250 °C its product mostly falls back.", "Its top is a saddle that a separate search of ours found, and wasn't converged again here.", "On its path the molecule comes near its periodic image, so the values include that contact."]}}], "notes_on_the_results": {"doubts": ["The bound molecule comes within 2.4 Å of its periodic image, so its energy includes that contact."]}}, "HfO₂": {"cell": "1.19 nm², 105 atoms before the gas, 1×1 k-points and 540 eV", "doubts": ["Some of these results are doubtful; see the notes after them."], "whole_molecule": {"held_by": "1 bond between its Hf and the face's O, 1 bond between its N and the face's Hf and 1 hydrogen bond between its N and the face's H", "shortest_distances_Å": {"its Hf to the face's O": 2.15, "its N to the face's Hf": 2.41, "its N to the face's H": 1.9}, "its_most_stretched_bond": "Hf–N, by 13%", "bader_charge_of_the_bound_molecule_e": 0.06, "binding_energy_eV": {"r²SCAN+rVV10": -2.19, "rev-vdW-DF2": -1.8, "optB88-vdW": -2.23, "HSE06-D3(BJ)": -2.26, "ωB97M-V": -2.36, "spread": "0.56 eV (26%)"}, "vibrations": "calculated", "desorption": {"log10_prefactor_per_second_at_250_C": 23.3, "log10_rate_constant_per_second": {"r²SCAN+rVV10": [-1.6, 3.2, 6.4], "rev-vdW-DF2": [3.2, 7.0, 9.6], "optB88-vdW": [-2.0, 2.9, 6.1], "HSE06-D3(BJ)": [-2.3, 2.6, 5.9], "ωB97M-V": [-3.5, 1.6, 5.1], "spread": [6.7, 5.4, 4.5]}}}, "fastest_reaction_by_r²SCAN+rVV10_at_250_C": {"equation": "O–H* + Hf(NEtMe)₄ → O–Hf(NEtMe)₃* + HNEtMe", "doubts": ["Some of these results are doubtful; see the notes after them."], "sort": "exchange of its NEtMe with the face's O–H", "lengths_at_its_top_Å": {"O–H, parting": 1.12, "H–N, forming": 1.46, "Hf–O, forming": 2.67}, "barrier_eV": {"r²SCAN+rVV10": 0.04, "rev-vdW-DF2": 0.04, "optB88-vdW": 0.05, "HSE06-D3(BJ)": 0.07, "ωB97M-V": 0.11, "spread": "0.07 eV"}, "top_eV": {"r²SCAN+rVV10": -2.16, "rev-vdW-DF2": -1.76, "optB88-vdW": -2.18, "HSE06-D3(BJ)": -2.19, "ωB97M-V": -2.25, "spread": "0.49 eV (23%)"}, "reaction_energy_with_the_by_product_in_the_gas_eV": {"r²SCAN+rVV10": -2.32, "rev-vdW-DF2": -1.95, "optB88-vdW": -2.33, "HSE06-D3(BJ)": -2.55, "ωB97M-V": -2.5, "spread": "0.60 eV (26%)"}, "vibrations": "calculated", "log10_prefactor_per_second_at_250_C": 12.3, "notes_on_the_results": {"doubts": ["On its path the molecule comes near its periodic image, so the values include that contact."]}}, "log10_rate_of_the_fastest_reaction_per_site_per_second": {"r²SCAN+rVV10": [4.1, 4.1, 4.0], "rev-vdW-DF2": [4.1, 4.1, 4.0], "optB88-vdW": [4.1, 4.1, 4.0], "HSE06-D3(BJ)": [4.1, 4.1, 4.0], "ωB97M-V": [4.1, 4.1, 4.0], "spread": [0.0, 0.0, 0.0]}, "other_reactions": [{"equation": "Hf(NEtMe)₄ → HfC₁₂H₃₂N₄(H)*, with what it took from the face in brackets", "doubts": ["Its top is the highest structure on the lowest way through all that DFT's search calculated, and may be no true saddle."]}, {"equation": "Hf(NEtMe)₄ → Hf(NEtMe)₃* + NEtMe*", "notes_on_the_results": {"doubts": ["At 250 °C its product mostly falls back."]}}], "notes_on_the_results": {"doubts": ["The bound molecule comes within 2.6 Å of its periodic image, so its energy includes that contact.", "The face has rearranged under the bound molecule, in that 1 of its Hf–O bonds parted. The binding includes that, and no barrier to it was searched for."]}}}, "inhibitor_on_the_clean_surfaces": {"Ru(0001)": {"cell": "1.01 nm², 64 atoms before the gas, 3×3 k-points and 540 eV", "whole_molecule": {"held_by": "2 bonds between its O and the face's Ru", "shortest_distances_Å": {"its O to the face's Ru": 2.26}, "bader_charge_of_the_bound_molecule_e": -0.05, "binding_energy_eV": {"r²SCAN+rVV10": -1.86, "rev-vdW-DF2": -1.43, "optB88-vdW": -1.58, "spread": "0.43 eV (23%)"}, "vibrations": "calculated", "desorption": {"log10_prefactor_per_second_at_250_C": 20.2, "log10_rate_constant_per_second": {"r²SCAN+rVV10": [-1.2, 2.9, 5.6], "rev-vdW-DF2": [3.9, 7.0, 9.1], "optB88-vdW": [2.1, 5.6, 7.9], "spread": [5.1, 4.1, 3.5]}}}, "fastest_reaction_by_r²SCAN+rVV10_at_250_C": {"equation": "Si(nPr)(OMe)₃ → C₆H₁₅O₃Si* + H*, by C–H scission", "doubts": ["Some of these results are doubtful; see the notes after them."], "sort": "scission of one of its C–H bonds", "lengths_at_its_top_Å": {"C–H, parting": 1.5}, "bader_charge_of_the_gas's_atoms_at_its_end_e": -0.64, "barrier_eV": {"r²SCAN+rVV10": 0.45, "rev-vdW-DF2": 0.5, "optB88-vdW": 0.65, "spread": "0.20 eV (44%)"}, "top_eV": {"r²SCAN+rVV10": -1.41, "rev-vdW-DF2": -0.93, "optB88-vdW": -0.93, "spread": "0.48 eV (34%)"}, "reaction_energy_eV": {"r²SCAN+rVV10": -2.33, "rev-vdW-DF2": -1.81, "optB88-vdW": -1.79, "spread": "0.54 eV (23%)"}, "vibrations": "calculated and estimated", "log10_prefactor_per_second_at_250_C": 11.0, "notes_on_the_results": {"doubts": ["By r²SCAN+rVV10 at 250 °C its H could return within a second, so its rate holds only if that H is carried off.", "Its reaction energy is that of a lower form of the product, to which no way was calculated."]}}, "log10_rate_of_the_fastest_reaction_per_site_per_second": {"r²SCAN+rVV10": [5.3, 5.3, 5.2], "rev-vdW-DF2": [5.3, 5.1, 4.0], "optB88-vdW": [4.6, 5.0, 4.0], "spread": [0.7, 0.3, 1.2]}, "other_reactions": [{"equation": "Si(nPr)(OMe)₃ → Si(nPr)(OMe)₂* + OMe*", "doubts": ["Some of these results are doubtful; see the notes after them."], "r²SCAN+rVV10": {"reaction_energy_eV": -2.34}, "notes_on_the_results": {"doubts": ["At 250 °C its product mostly falls back.", "Its reaction energy is that of a lower form of the product, to which no way was calculated."]}}]}, "HfO₂": {"cell": "1.19 nm², 105 atoms before the gas, 1×1 k-points and 540 eV", "whole_molecule": {"held_by": "1 bond between its O and the face's Hf and 1 hydrogen bond between its O and the face's H", "shortest_distances_Å": {"its O to the face's Hf": 2.37, "its O to the face's H": 1.99}, "bader_charge_of_the_bound_molecule_e": 0.01, "binding_energy_eV": {"r²SCAN+rVV10": -1.54, "rev-vdW-DF2": -1.2, "optB88-vdW": -1.58, "HSE06-D3(BJ)": -1.63, "ωB97M-V": -1.67, "spread": "0.47 eV (31%)"}, "vibrations": "calculated", "desorption": {"log10_prefactor_per_second_at_250_C": 20.7, "log10_rate_constant_per_second": {"r²SCAN+rVV10": [3.7, 7.0, 9.2], "rev-vdW-DF2": [7.8, 10.3, 12.0], "optB88-vdW": [3.3, 6.7, 8.9], "HSE06-D3(BJ)": [2.7, 6.2, 8.5], "ωB97M-V": [2.2, 5.7, 8.1], "spread": [5.6, 4.6, 3.9]}}}, "fastest_reaction_by_r²SCAN+rVV10_at_250_C": {"equation": "O–H* + Si(nPr)(OMe)₃ → O–Si(nPr)(OMe)₂* + MeOH", "sort": "exchange of its OMe with the face's O–H", "lengths_at_its_top_Å": {"O–H, parting": 1.24, "Si–O, parting": 1.88, "H–O, forming": 1.19, "Si–O, forming": 1.64}, "barrier_eV": {"r²SCAN+rVV10": 0.72, "rev-vdW-DF2": 0.6, "optB88-vdW": 0.81, "HSE06-D3(BJ)": 0.84, "ωB97M-V": 1.0, "spread": "0.40 eV (56%)"}, "top_eV": {"r²SCAN+rVV10": -0.82, "rev-vdW-DF2": -0.6, "optB88-vdW": -0.77, "HSE06-D3(BJ)": -0.79, "ωB97M-V": -0.67, "spread": "0.22 eV (27%)"}, "reaction_energy_with_the_by_product_in_the_gas_eV": {"r²SCAN+rVV10": -0.8, "rev-vdW-DF2": -0.69, "optB88-vdW": -0.84, "HSE06-D3(BJ)": -0.94, "ωB97M-V": -0.83, "spread": "0.25 eV (31%)"}, "the_same_with_the_product_settled_to_a_lower_form_which_the_rates_do_not_use_eV": {"r²SCAN+rVV10": -1.09, "rev-vdW-DF2": -0.87, "optB88-vdW": -1.13, "HSE06-D3(BJ)": -1.22, "ωB97M-V": -1.2, "spread": "0.35 eV (32%)"}, "desorption_barrier_of_the_by_product_eV": {"r²SCAN+rVV10": 1.14, "rev-vdW-DF2": 1.02, "optB88-vdW": 1.12, "HSE06-D3(BJ)": 1.05, "ωB97M-V": 1.12, "spread": "0.12 eV (11%)"}, "vibrations": "calculated", "log10_prefactor_per_second_at_250_C": 10.9}, "log10_rate_of_the_fastest_reaction_per_site_per_second": {"r²SCAN+rVV10": [3.7, 3.3, 2.1], "rev-vdW-DF2": [2.6, 1.2, 0.2], "optB88-vdW": [2.7, 2.8, 1.6], "HSE06-D3(BJ)": [2.3, 3.0, 1.8], "ωB97M-V": [0.4, 1.8, 0.9], "spread": [3.3, 2.1, 1.9]}, "other_reactions": [{"equation": "Si(nPr)(OMe)₃ → Si(nPr)(OMe)₂* + OMe*, with further changes of bonds", "r²SCAN+rVV10": {"reaction_energy_eV": -1.93}, "notes_on_the_results": {"doubts": ["At 250 °C its product mostly falls back.", "Bonds other than its own changed too, and the energies include that.", "A path with a saddle 0.19 eV lower was passed over, for its poorer product or its other stages."]}}]}}, "inhibitor_layers": {"Ru(0001)": {"form": "a layer of SiC₆H₁₅O₃ from Si(nPr)(OMe)₃, held by C–Ru and O–Ru bonds (Si(nPr)(OMe)₃ → SiC₆H₁₅O₃* + ½ H₂)", "molecules_in_the_cell": 3, "molecules_per_nm2": 1.9, "height_Å": 6.3, "bonds_to_the_face": {"C–Ru": {"for_each_molecule": 1.0, "mean_Å": 2.18}, "O–Ru": {"for_each_molecule": 2.0, "mean_Å": 2.29}}, "share_of_the_face_hidden_from_above": 0.91, "widest_opening_from_above_Å": 1.5, "widest_opening_with_one_missing_Å": 5.5, "energy_of_adding_the_first_eV": {"r²SCAN+rVV10": -1.76, "rev-vdW-DF2": -1.34, "optB88-vdW": -1.39, "spread": "0.42 eV (24%)"}, "loss_by_heat": {"equation": "C₆H₁₅O₃Si* → C₆H₁₄O₃Si + H*", "doubts": ["Some of these results are doubtful; see the notes after them."], "top_eV": {"r²SCAN+rVV10": 0.68, "rev-vdW-DF2": 0.66, "optB88-vdW": 0.75, "spread": "0.09 eV (13%)"}, "note": "In r²SCAN+rVV10 its top is crossed far faster than this, and the rate is set by the escape of what leaves.", "reaction_energy_with_the_by_product_adsorbed_eV": {"r²SCAN+rVV10": -0.1, "rev-vdW-DF2": -0.06, "optB88-vdW": 0.03, "spread": "0.13 eV (130%)"}, "reaction_energy_with_the_by_product_in_the_gas_eV": {"r²SCAN+rVV10": 2.07, "rev-vdW-DF2": 1.68, "optB88-vdW": 1.92, "spread": "0.39 eV (19%)"}, "vibrations": "calculated", "log10_rate_per_molecule_per_second": {"r²SCAN+rVV10": [-3.8, 1.1, 4.4], "rev-vdW-DF2": [1.3, 5.2, 7.8], "optB88-vdW": [-0.5, 3.7, 6.5], "spread": [5.1, 4.1, 3.4]}, "notes_on_the_results": {"doubts": ["The layer is crowded, in that its weakest molecule gains 0.7 eV less than a lone one in r²SCAN+rVV10. Any one molecule's loss can relieve that, so a fast loss may only thin the layer.", "Its molecules also rest on the face by a fully bonded N, O or S. Scissions at that atom weren't searched, so the layer may go far sooner than this."]}}, "loss_by_H₂O": {"equation": "C₆H₁₅O₃Si* + H₂O → Si(nPr)(OMe)₃ + OH*", "doubts": ["Some of these results are doubtful; see the notes after them."], "top_eV": {"r²SCAN+rVV10": 0.54, "rev-vdW-DF2": 0.69, "optB88-vdW": 0.68, "spread": "0.15 eV (28%)"}, "reaction_energy_with_the_by_product_in_the_gas_eV": {"r²SCAN+rVV10": 0.65, "rev-vdW-DF2": 0.42, "optB88-vdW": 0.59, "spread": "0.23 eV (35%)"}, "vibrations": "calculated", "log10_rate_per_molecule_per_second": {"r²SCAN+rVV10": [-4.7, -3.5, -2.8], "rev-vdW-DF2": [-6.5, -5.0, -4.0], "optB88-vdW": [-6.3, -4.9, -3.9], "spread": [1.8, 1.5, 1.2]}, "notes_on_the_results": {"doubts": ["The layer is crowded, in that its weakest molecule gains 0.7 eV less than a lone one in r²SCAN+rVV10. Any one molecule's loss can relieve that, so a fast loss may only thin the layer."]}}}, "HfO₂": {"form": "a layer of SiC₅H₁₃O₂ from Si(nPr)(OMe)₃, held by Si–O bonds, in place of some of the face's H (Si(nPr)(OMe)₃ + H* → SiC₅H₁₃O₂* + CH₄O)", "molecules_in_the_cell": 3, "molecules_per_nm2": 2.5, "height_Å": 4.5, "bonds_to_the_face": {"Si–O": {"for_each_molecule": 1.0, "mean_Å": 1.61}, "O–Hf": {"for_each_molecule": 0.7, "mean_Å": 2.52}}, "hydrogen_bonds": {"the face's O–H to its O": {"for_each_molecule": 0.7, "mean_Å": 1.82}}, "share_of_the_face_hidden_from_above": 0.96, "widest_opening_from_above_Å": 1.4, "widest_opening_with_one_missing_Å": 4.1, "face's_protons_left_in_the_cell": {"O–H": 5}, "energy_of_adding_the_first_eV": {"r²SCAN+rVV10": -1.0, "rev-vdW-DF2": -0.85, "optB88-vdW": -1.1, "HSE06-D3(BJ)": -1.19, "ωB97M-V": -1.07, "spread": "0.34 eV (34%)"}, "loss_by_heat": {"equation": "C₅H₁₃O₃Si* + H* → C₅H₁₄O₃Si", "doubts": ["Some of these results are doubtful; see the notes after them."], "top_eV": {"r²SCAN+rVV10": 1.17, "rev-vdW-DF2": 1.03, "optB88-vdW": 1.1, "HSE06-D3(BJ)": 1.13, "ωB97M-V": 1.3, "spread": "0.27 eV (23%)"}, "note": "In r²SCAN+rVV10 its top is crossed far faster than this, and the rate is set by the escape of what leaves.", "reaction_energy_with_the_by_product_adsorbed_eV": {"r²SCAN+rVV10": 1.12, "rev-vdW-DF2": 0.99, "optB88-vdW": 1.06, "HSE06-D3(BJ)": 1.07, "ωB97M-V": 1.21, "spread": "0.22 eV (20%)"}, "reaction_energy_with_the_by_product_in_the_gas_eV": {"r²SCAN+rVV10": 2.25, "rev-vdW-DF2": 1.91, "optB88-vdW": 2.3, "HSE06-D3(BJ)": 2.2, "ωB97M-V": 2.36, "spread": "0.45 eV (20%)"}, "vibrations": "calculated", "log10_rate_per_molecule_per_second": {"r²SCAN+rVV10": [-3.9, 1.1, 4.4], "rev-vdW-DF2": [0.2, 4.3, 6.5], "optB88-vdW": [-4.5, 0.5, 3.9], "HSE06-D3(BJ)": [-3.2, 1.6, 4.8], "ωB97M-V": [-5.2, 0.0, 3.4], "spread": [5.4, 4.3, 3.1]}, "notes_on_the_results": {"doubts": ["A stretch of its way has no located saddle, and a higher one may lie there.", "The layer is crowded, in that its weakest molecule gains 0.5 eV less than a lone one in r²SCAN+rVV10. Any one molecule's loss can relieve that, so a fast loss may only thin the layer."]}}, "loss_by_H₂O": {"equation": "C₅H₁₃O₃Si* + H₂O → C₅H₁₄O₃Si + OH*", "doubts": ["Some of these results are doubtful; see the notes after them."], "top_eV": {"r²SCAN+rVV10": 0.15, "rev-vdW-DF2": 0.24, "optB88-vdW": 0.2, "HSE06-D3(BJ)": 0.28, "ωB97M-V": 0.27, "spread": "0.13 eV (87%)"}, "reaction_energy_with_the_by_product_in_the_gas_eV": {"r²SCAN+rVV10": 0.92, "rev-vdW-DF2": 0.76, "optB88-vdW": 1.06, "HSE06-D3(BJ)": 0.99, "ωB97M-V": 1.02, "spread": "0.30 eV (33%)"}, "vibrations": "calculated", "log10_rate_per_molecule_per_second": {"r²SCAN+rVV10": [-0.5, -0.1, 0.2], "rev-vdW-DF2": [-1.5, -0.9, -0.6], "optB88-vdW": [-1.6, -0.5, -0.2], "HSE06-D3(BJ)": [-1.9, -1.3, -0.9], "ωB97M-V": [-1.8, -1.2, -0.7], "spread": [1.4, 1.2, 1.1]}, "notes_on_the_results": {"doubts": ["The layer is crowded, in that its weakest molecule gains 0.5 eV less than a lone one in r²SCAN+rVV10. Any one molecule's loss can relieve that, so a fast loss may only thin the layer."]}}}}, "precursor_on_a_full_layer": {"Ru(0001)": {"note": "These take the layer as given, though r²SCAN+rVV10 doesn't show it to stay at 250 or 350 °C.", "cell": "1.57 nm², with 175 atoms in the slab and its layer, 2×2 k-points and a cutoff of 540 eV", "whole_molecule": {"held_by": "no bond or hydrogen bond, going by distances", "shortest_distances_Å": {"its H to an inhibitor's H": 2.24}, "height_of_its_Hf_above_the_undisturbed_layer's_highest_heavy_atom_Å": 2.3, "bader_charge_of_the_bound_molecule_e": 0.01, "binding_energy_eV": {"r²SCAN+rVV10": -0.91, "rev-vdW-DF2": -0.76, "optB88-vdW": -1.15, "spread": "0.39 eV (43%)"}, "vibrations": "estimated", "desorption": {"log10_prefactor_per_second_at_250_C": 20.4, "log10_rate_constant_per_second": {"r²SCAN+rVV10": [11.0, 12.8, "at once"], "rev-vdW-DF2": [12.8, "at once", "at once"], "optB88-vdW": [8.0, 10.4, 12.0], "spread": [4.8, null, null]}}}, "fastest_reaction_by_r²SCAN+rVV10_at_250_C": {"equation": "Hf(NEtMe)₄ → C₁₂H₃₁HfN₄* + H*, by C–H scission", "doubts": ["Some of these results are doubtful; see the notes after them."], "sort": "scission of one of its C–H bonds", "lengths_at_its_top_Å": {"C–H, parting": 1.55}, "barrier_eV": {"r²SCAN+rVV10": 1.12, "rev-vdW-DF2": 1.29, "optB88-vdW": 1.39, "spread": "0.27 eV (24%)"}, "reaction_energy_eV": {"r²SCAN+rVV10": -0.62, "rev-vdW-DF2": -0.18, "optB88-vdW": -0.44, "spread": "0.44 eV (71%)"}, "vibrations": "estimated", "log10_prefactor_per_second_at_250_C": 13.0, "notes_on_the_results": {"doubts": ["By r²SCAN+rVV10 at 250 °C its H could return within a second, so its rate holds only if that H is carried off.", "Its saddle wasn't followed down to the reactants and the products.", "The search moved inhibitors by up to 4.3 Å across the face, and the energies include that. No barrier to those moves was calculated, so the layer may block more than this shows."]}}, "other_reactions": [{"equation": "Hf(NEtMe)₄ → Hf(NEtMe)₃* + NEtMe*", "doubts": ["Some of these results are doubtful; see the notes after them."], "r²SCAN+rVV10": {"reaction_energy_eV": -0.03}, "notes_on_the_results": {"doubts": ["The search moved inhibitors by up to 1.8 Å across the face, and the energies include that. No barrier to those moves was calculated, so the layer may block more than this shows."]}}, {"equation": "[C₆H₁₅O₃Si]* + Hf(NEtMe)₄ → NEtMe* + [C₆H₁₅O₃Si]Hf(NEtMe)₃*, where the inhibitor's group is in square brackets", "r²SCAN+rVV10": {"reaction_energy_eV": -0.09}}]}, "HfO₂": {"note": "These take the layer as given, though r²SCAN+rVV10 doesn't show it to stay at 250 or 350 °C.", "cell": "1.19 nm², with 165 atoms in the slab and its layer, 1×1 k-points and a cutoff of 540 eV", "not_searched": ["The clean face's reaction Hf(NEtMe)₄ → Hf(NEtMe)₃* + NEtMe* wasn't searched here."], "whole_molecule": {"held_by": "no bond or hydrogen bond, going by distances", "shortest_distances_Å": {"its H to an inhibitor's H": 2.16}, "height_of_its_Hf_above_the_undisturbed_layer's_highest_heavy_atom_Å": 2.7, "bader_charge_of_the_bound_molecule_e": 0.0, "binding_energy_eV": {"r²SCAN+rVV10": -0.75, "rev-vdW-DF2": -0.68, "optB88-vdW": -1.06, "HSE06-D3(BJ)": -0.8, "ωB97M-V": -0.85, "spread": "0.38 eV (51%)"}, "vibrations": "estimated", "desorption": {"log10_rate_constant_per_second": {"r²SCAN+rVV10": [12.9, "at once", "at once"], "rev-vdW-DF2": ["at once", "at once", "at once"], "optB88-vdW": [9.2, 11.3, 12.8], "HSE06-D3(BJ)": [12.3, "at once", "at once"], "ωB97M-V": [11.7, "at once", "at once"]}}}, "fastest_reaction_by_r²SCAN+rVV10_at_250_C": {"equation": "Hf(NEtMe)₄ → HfC₁₂H₃₂N₄(H)*, with what it took from the face in brackets", "doubts": ["Some of these results are doubtful; see the notes after them."], "sort": "a reaction in which the face's O–H bond parts", "lengths_at_its_top_Å": {"O–H, parting": 1.27, "N–H, forming": 1.38}, "barrier_eV": {"r²SCAN+rVV10": 2.0, "rev-vdW-DF2": 2.23, "optB88-vdW": 2.04, "HSE06-D3(BJ)": 2.34, "ωB97M-V": 1.91, "spread": "0.43 eV (21%)"}, "reaction_energy_eV": {"r²SCAN+rVV10": 0.22, "rev-vdW-DF2": 0.42, "optB88-vdW": -0.14, "HSE06-D3(BJ)": 0.38, "ωB97M-V": -0.05, "spread": "0.56 eV (255%)"}, "vibrations": "estimated", "log10_prefactor_per_second_at_250_C": 9.6, "notes_on_the_results": {"doubts": ["By r²SCAN+rVV10 at 250 °C its product mostly falls back, so its rate rests on the assumed further step, and would be higher if that is quicker.", "Its saddle wasn't followed down to the reactants and the products.", "Other bonds changed too, or an inhibitor was pushed up, and the energies include that."]}}}}, "precursor_on_a_layer_with_one_molecule_missing": {"Ru(0001)": {"note": "These take the layer as given, though r²SCAN+rVV10 doesn't show it to stay at 250 or 350 °C.", "cell": "1.57 nm², with 150 atoms in the slab and its layer, 2×2 k-points and a cutoff of 540 eV", "doubts": ["Some of these results are doubtful; see the notes after them."], "not_searched": ["No further reaction was searched, since in the learned potential the precursor reacts freely with the face itself."], "whole_molecule": {"held_by": "bonding of its Hf to the face's Ru and bonding of its N to the face's Ru", "shortest_distances_Å": {"its Hf to the face's Ru": 2.83}, "height_of_its_Hf_above_the_undisturbed_layer's_highest_heavy_atom_Å": -2.8, "bader_charge_of_the_bound_molecule_e": 0.0, "binding_energy_eV": {"r²SCAN+rVV10": -2.3, "rev-vdW-DF2": -1.56, "optB88-vdW": -1.8, "spread": "0.74 eV (32%)"}, "vibrations": "estimated", "desorption": {"log10_prefactor_per_second_at_250_C": 25.5, "log10_rate_constant_per_second": {"r²SCAN+rVV10": [-1.4, 3.8, 7.2], "rev-vdW-DF2": [7.4, 10.9, "at once"], "optB88-vdW": [4.6, 8.6, 11.3], "spread": [8.8, 7.1, null]}}}, "fastest_reaction_by_r²SCAN+rVV10_at_250_C": {"equation": "Hf(NEtMe)₄ → C₁₂H₃₁HfN₄* + H*, by C–H scission", "doubts": ["Some of these results are doubtful; see the notes after them."], "sort": "scission of one of its C–H bonds", "lengths_at_its_top_Å": {"C–H, parting": 1.58}, "barrier_eV": {"r²SCAN+rVV10": 0.9, "rev-vdW-DF2": 0.96, "optB88-vdW": 1.11, "spread": "0.21 eV (23%)"}, "top_eV": {"r²SCAN+rVV10": -1.4, "rev-vdW-DF2": -0.6, "optB88-vdW": -0.69, "spread": "0.80 eV (57%)"}, "reaction_energy_eV": {"r²SCAN+rVV10": -2.24, "rev-vdW-DF2": -1.42, "optB88-vdW": -1.52, "spread": "0.82 eV (37%)"}, "vibrations": "estimated", "log10_prefactor_per_second_at_250_C": 12.5, "notes_on_the_results": {"doubts": ["By r²SCAN+rVV10 at 250 °C its H could return within a second, so its rate holds only if that H is carried off."]}}, "notes_on_the_results": {"doubts": ["The search moved inhibitors by up to 2.9 Å across the face, and the energies include that. No barrier to those moves was calculated, so the layer may block more than this shows."]}}}, "comparison": {"about": "These are calculated steps on ideal slabs, and no forecast of whether or where a film grows, even where the methods agree. A rule that we built on such steps called 22 of 50 published cases of selective deposition rightly (44%), where always saying “no selectivity” gets 25. What follows comes from the same states as the rates above. The precursor's uptake is how often an empty site gains it for at least a second. Where the bound molecule stays that long, every collision is assumed to count, less any that a calculated saddle before that state turns back. Otherwise it's the collisions times the chance of its likeliest reaction that leaves its central atom there. It has a range where a product can fall back or carry that atom off, or where the whole molecule, if it ignored its neighbours, would fill most sites but leaves within a second, as the further step that uses that state up takes a second or no time. Where r²SCAN+rVV10 has a by-product leave within that second, its calculated exit is the further step, and gives no range. By our own criterion the inhibitor stays where a lone molecule takes the layer's form within 100 s at 100 Pa, and then can't return to the gas within a second. A form that loses an H to a metal, or an acidic one to a bare metallic nitride's N or a metal's adsorbed O (whose hop to the metal is assumed), stays instead unless it's over 0.2 eV uphill in free energy, with that H adsorbed or gone as H₂ at 0.1 Pa, and always where we lack the H's energy. The layer is then taken to be complete, unless heat removes one of its molecules, or takes one over the top of a scission on a metal (other than a β hydrogen's), within a second, which may only thin it, and the precursor then has no rate. Nor has it where a form that wouldn't last crosses such a top, or loses one of two fragments other than H, sooner than it returns to the gas. Otherwise, where no form stays the surface is taken to be clean, though a few molecules may still break there, and where only another form does, whose layer wasn't calculated, the precursor has no rate. A layer is full by our own cut-off on what a further molecule gains, and a missing molecule's site is as it was before the inhibitor came. Further bonds, cross-links and reactions of a molecule's leftover ligands are left out, and only a few sorts of loss were searched. A form that has given off a by-product is assumed not to return, though on a hydroxylated oxide it might, by taking a neighbouring OH's proton.", "the_inhibitor's_fate": {"Ru(0001)": {"note": "These leave out a possible way of decomposing, which wasn't searched.", "r²SCAN+rVV10": ["stays but loses a further H", "thins or decomposes", "thins or decomposes"], "rev-vdW-DF2": ["thins or decomposes", "thins or decomposes", "thins or decomposes"], "optB88-vdW": ["stays but loses a further H", "thins or decomposes", "thins or decomposes"]}, "HfO₂": {"r²SCAN+rVV10": ["stays", "thins or decomposes", "thins or decomposes"], "rev-vdW-DF2": ["thins or decomposes", "thins or decomposes", "thins or decomposes"], "optB88-vdW": ["stays", "thins or decomposes", "thins or decomposes"], "HSE06-D3(BJ)": ["stays", "thins or decomposes", "thins or decomposes"], "ωB97M-V": ["stays", "stays", "thins or decomposes"]}}, "log10_of_the_precursor's_uptake_on_Ru(0001)_over_that_on_HfO₂": {"without the inhibitor": {"r²SCAN+rVV10": [0.0, 0.0, 0.0], "rev-vdW-DF2": [0.0, 0.0, 0.0], "optB88-vdW": [0.0, 0.0, 0.0], "spread": [0.0, 0.0, 0.0]}}, "at_250_C": {"the inhibitor": "By r²SCAN+rVV10, on Ru(0001) the inhibitor thins or decomposes, and on HfO₂ it thins or decomposes. On Ru(0001) heat removes a better-held molecule of the layer in about 10^-1 s (C₆H₁₅O₃Si* → C₆H₁₄O₃Si + H*, +2.1 eV), which may only thin it, as it's crowded. What that leaves can differ from the calculated gap. On HfO₂ heat removes a better-held molecule of the layer in very roughly 10^-1 s (C₅H₁₃O₃Si* + H* → C₅H₁₄O₃Si, +2.2 eV), which may only thin it, as it's crowded. What that leaves can differ from the calculated gap. On HfO₂ H₂O removes a better-held molecule of the layer in about 10^0 s (C₅H₁₃O₃Si* + H₂O → C₅H₁₄O₃Si + OH*, +0.9 eV), which may only thin it, as it's crowded. What that leaves can differ from the calculated gap. By ωB97M-V, on HfO₂ it stays.", "without the inhibitor": "By r²SCAN+rVV10, on Ru(0001) the precursor binds by 3.9 eV and stays, and is assumed to be taken up at every collision, which is an upper limit, as any barrier on its way in is left out. On HfO₂ the precursor is taken up by reacting (O–H* + Hf(NEtMe)₄ → O–Hf(NEtMe)₃* + HNEtMe), at about 10^4 s⁻¹. Its calculated uptake is within tenfold on the two by all 3 methods. It's over 1 s⁻¹ on both by all 3 methods."}}}